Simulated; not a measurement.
{"formula": "AuZnGa", "space_group": "F-43m", "property": "plasma frequency and Fermi velocity", "method": {"name": "r²SCAN", "program": "The DFT code and BoltzTraP2 26.3.1", "known_error": "In our tests on 28 metals, its plasma frequencies missed the measured ones by 13% in the median and were mostly too high, most of all in the magnets Fe and FeSn, at 1.7 and 2.6 times the measured."}, "notes": ["BoltzTraP2 interpolated the bands from 120 irreducible k-points. The sums over the Fermi surface are at 300 K, without spin–orbit coupling. The plasma frequency is Drude's, unscreened. All electrons are taken to have one mean free path λ, which isn't calculated. Correlations that make electrons heavier are left out."], "values": {"plasma_frequency_eV": 8.75, "rms_fermi_velocity_1e5_m_per_s": 12.9, "resistivity_times_mean_free_path_1e-16_ohm_m2": 8.49}, "structure": {"cell": {"a": 6.039}, "sites": [["Au", "4a", 0, 0, 0], ["Zn", "4c", 0.25, 0.25, 0.25], ["Ga", "4d", 0.75, 0.75, 0.75]], "relaxed_in": "r²SCAN", "starting_structure": "a calculated one from the Open Quantum Materials Database"}, "ground_state": {"method": "r²SCAN", "program": "dft", "energy_above_hull_meV_per_atom": 0, "magnetic_order": "none"}, "notes_on_the_results": {"notes": ["On their own k-mesh, these sums have 0.32 states per eV and atom at the Fermi level."]}, "run_times": {"this_property": ["r²SCAN single point with band energies, 3 runs (3 atoms, 9×9×9 k-mesh): from 6 s (bands at 56 k-points) to 10 s (bands at 320 k-points) on 4 vCPUs (AMD EPYC), summing to 24 s.", "BoltzTraP2, band interpolation and Boltzmann transport, 2 runs (3 atoms, 3 bands): 8 s (56 irreducible k-points) and 8 s (120 irreducible k-points) on 4 vCPUs (AMD EPYC).", "Together these used 2.7 vCPU-minutes."]}}